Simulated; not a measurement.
{"formula": "Ca3Ag8", "space_group": "C2/m", "property": "plasma frequency and Fermi velocity", "method": {"name": "r²SCAN", "program": "The DFT code and BoltzTraP2 26.3.1", "known_error": "In our tests on 28 metals, its plasma frequencies missed the measured ones by 13% in the median and were mostly too high, most of all in the magnets Fe and FeSn, at 1.7 and 2.6 times the measured."}, "notes": ["BoltzTraP2 interpolated the bands from 1835 irreducible k-points. The sums over the Fermi surface are at 300 K, without spin–orbit coupling. The plasma frequency is Drude's, unscreened. All electrons are taken to have one mean free path λ, which isn't calculated. Correlations that make electrons heavier are left out."], "caution": "The crystal's structure or ground state is in some doubt; see the notes after the results.", "structure": {"cell": {"a": 8.186, "b": 4.699, "c": 12.958, "beta": 102.32}, "sites": [["Ca", "2a", 0, 0, 0], ["Ca", "4i", 0.4504, 0, 0.3559], ["Ag", "4i", 0.0778, 0, 0.2369], ["Ag", "4i", 0.1594, 0, 0.4794], ["Ag", "4i", 0.2797, 0, 0.8361], ["Ag", "4i", 0.3725, 0, 0.1187]], "relaxed_in": "r²SCAN", "starting_structure": "a calculated one from the Alexandria database"}, "values": {"plasma_frequency_eV": 5.06, "rms_fermi_velocity_1e5_m_per_s": 7.9, "resistivity_times_mean_free_path_1e-16_ohm_m2": 15.8, "lowest_plasma_frequency_eV": 3.96, "highest_plasma_frequency_eV": 5.54, "resistivity_times_mean_free_path_along_best_axis_1e-16_ohm_m2": 13.3, "resistivity_times_mean_free_path_along_worst_axis_1e-16_ohm_m2": 24.9}, "ground_state": {"method": "r²SCAN", "program": "dft", "energy_above_hull_meV_per_atom": 52, "magnetic_order": "none"}, "notes_on_the_results": {"notes": ["The plasma frequency is 5.54 eV along a, 5.52 along b and 3.96 normal to the ab plane, with a root mean square of 5.06. On their own k-mesh, these sums have 0.35 states per eV and atom at the Fermi level.", "The resistivity times λ is 13.3 × 10⁻¹⁶ Ω m² along a, 13.4 along b and 24.9 normal to the ab plane, with a harmonic mean of 15.8.", "The remaining notes are on the crystal's structure and ground state.", "The crystal's structure is within 0.1 Å of space group R-3m.", "Another structure of this formula, one from the Materials Project in space group Im-3m, lies 14 meV per atom below the crystal."]}, "run_times": {"this_property": ["r²SCAN single point with band energies, 9 runs (11 atoms, 189 k-points): from 11 s (bands at 86 k-points) to 59 s (bands at 642 k-points) on 16 vCPUs, summing to 5.6 min.", "BoltzTraP2, band interpolation and Boltzmann transport, 4 runs (11 atoms, 6 bands): from 9 s (642 irreducible k-points) to 24 s (1,835 irreducible k-points) on 4 vCPUs (AMD EPYC), summing to 53 s.", "Together these used 94 vCPU-minutes."]}}